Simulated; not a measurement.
{"material": "A free film of polar orthorhombic (Pca2₁) Hf0.5Zr0.5O2 with (001) faces, 6 layers of cations thick, in a 1×2 cell, at its crystal's own lattice, with 2 × (OH⁻ added on the polarisation's positive face and H⁺ added on its negative one) in the cell, doped with 1 × (1 Si for Hf) in the cell", "series": ["A free film of a compound in the phase polar orthorhombic (Pca2₁) with (001) faces, 6 layers of cations thick, in a 1×2 cell, at its crystal's own lattice, with 2 × (OH⁻ added on the polarisation's positive face and H⁺ added on its negative one) in the cell, doped with 1 × (1 Si for the host's cation) in the cell. What changes is the compound.", "A free film of Hf0.5Zr0.5O2, 6 layers of cations thick, with 4 in each, at its crystal's own lattice, doped with 1 × (1 Si for Hf) in the cell. What changes is the phase and its face.", "A free film of polar orthorhombic (Pca2₁) Hf0.5Zr0.5O2 with (001) faces, 6 layers of cations thick, in a 1×2 cell, at its crystal's own lattice, with 2 × (OH⁻ added on the polarisation's positive face and H⁺ added on its negative one) in the cell, doped with 1 × (a dopant's neutral group) in the cell. What changes is the dopant."], "method": "Plane-wave PAW DFT in VASP 6.6.1, with static nuclei and a 600 eV cutoff, on a neutral periodic film of Zr12Hf11SiO50H4 with 14 Å of vacuum and a dipole correction. It was cut from the crystal's r²SCAN+rVV10 structure (indexed on a cell of 5.249, 5.038 and 5.061 Å at 90.0°, 90.0° and 90.0°), with a face of 5.038 × 10.498 Å at 90.0°. Hf and Zr fill alternate planes, which cross the film. Energies are on a 2×1 k-mesh that is shifted off Γ. Levels are on a 2×1 one with Γ, which can miss a band's edge, and so are HSE06's energies, as differences from r²SCAN+rVV10's. One-shot HSE06 is HSE06's energy and levels on r²SCAN+rVV10's orbitals, without self-consistency. There is no vibrational energy, substrate or electrode. The cell has 24 cation sites, 4 in each layer, so the dopants aren't dilute. At each depth the learned potential PET-MAD, with an electrostatic term of ours, searched their sites and surroundings, from the undoped film's r²SCAN+rVV10 structure. The dopants stay in the named layers of cations, or for an anion beside them, and anything that only balances their charge may lie about a layer further. The middle is only 2 layers under a face's, so it isn't the bulk. It is both central layers, which dopants may share, so the sign of the vacuum's step there can depend on which the search took. The faces' water and hydroxyls start as in the undoped film. Their protons may move, and their O may be replaced or taken, but they weren't otherwise searched again. A vacancy is the undoped film's site that ends empty, so one at an adsorbed water's or hydroxyl's place means that this has filled the vacancy in the lattice. A dopant may also take a Zr's place, and that Zr then takes a nearby Hf's in its layer. r²SCAN+rVV10 relaxed the lowest few, with every atom free and steps from PET-MAD, and the other functionals' values are single points on the lowest that keeps the phase, or failing that the lowest. For the solution energy the undoped film takes up 1 cation of α-cristobalite and gives off 1 cation of monoclinic HfO2. By our own mark, a doped film keeps its phase if the bonds of the half of its cations that lie furthest from the dopants are, as vectors, within 0.16 Å of the undoped film's on average.", "known_errors": ["r²SCAN+rVV10's segregation energies, against 4 estimated from annealed surfaces (Y in ZrO2 and Al2O3, Ca in MgO and Mg in Al2O3): 143% off on average (our mark is 50%), and 3 are too large in size; 4 of 4 have the right sign. This missed our marks. Their trends across dopants, and the solution energies, are unchecked.", "The crystals' ionisation energies in HSE06, one-shot or self-consistent, against 9 from photoemission on oxides and GaN: 7% off on average (our mark is 10%), and 3 are too large in size; the changes between them are 71% off (mark 50%), and 24 of 27 go the right way. This missed our marks.", "A search with twice the effort, from another seed, found a lower form, by over 0.05 eV a cell, in 3 of 35 of the dopants' depths that keep their phase. The largest gain was 1.05 eV a cell, or 70% of their mean solution energy.", "With hydrogen on the faces, the levels depend on which of several nearly tied arrangements is lowest. In 33 of our first 94 watered films with several forms, those within 0.1 eV of each other differed by over 0.5 eV in the vacuum's step, and by up to 1.9 eV, or 30% of an ionisation energy.", "In PBEsol, Quantum ESPRESSO's energies for each area differ from VASP's by 1.1% on average, in 82 of our bare films.", "On average over the 306 of our bare Hf0.5Zr0.5O2 films that had both, one-shot HSE06 differs from self-consistent HSE06 by 0.2% in the energy for each area, +0.05 eV (+0.6%) in the ionisation energy and +0.13 eV (+2.4%) in the gap.", "A dopant's own empty level may be further off. One-shot gaps are wider than self-consistent ones by 10% in TiO2, 32% in CeO2, and within 5% of them in our other compounds that had both.", "A doped film often has several nearly tied forms, and which is lowest can change the vacuum's step by 1 eV, or as much as its whole size."], "doubts": ["Some of these results are doubtful; see the notes after them."], "thickness_at_the_crystal's_density_nm": 1.52, "the_polarisation's_positive_face": "bottom", "segregation_energy_eV_per_Si": {"about": "The film's energy with the dopants there, over that with them in its middle.", "in the bottom layer": {"r²SCAN+rVV10": -1.275, "r²SCAN": -1.144, "PBEsol": -1.221, "LDA": -1.347, "one-shot HSE06": -1.095, "methods_agree_on_the_sign": "yes"}}, "about_the_edges": "Against the vacuum beside each face. The film's own edges are its last filled and first empty levels, wherever in the film they lie.", "the_undoped_film's_own_edges_eV": {"r²SCAN+rVV10": {"top": {"ionisation_energy": 5.89, "electron_affinity": 1.69}, "bottom": {"ionisation_energy": 6.86, "electron_affinity": 2.65}, "gap": 4.21}, "one-shot HSE06": {"top": {"ionisation_energy": 6.64, "electron_affinity": 1.31}, "bottom": {"ionisation_energy": 7.61, "electron_affinity": 2.27}, "gap": 5.33}}, "about_the_sites": "Coordinations are Hoppe's effective ones, with their weighted bond lengths, and charges are Bader's.", "with_the_dopants": {"in the top layer": {"search": "PET-MAD relaxed 448 starts, of which 0 left the phase, and r²SCAN+rVV10 relaxed 3. Of PET-MAD's starts, 6 came from the forms that like dopants or hosts take. The others ended +0.00 and +0.01 eV from this one.", "r²SCAN+rVV10_change_in_the_bonds_far_from_them_A": 0.01, "that_change_in_each_layer_from_the_top_A": [0.66, 0.31, 0.07, 0.02, 0.01, 0.01], "solution_energy_eV_per_Si": {"r²SCAN+rVV10": -0.679, "r²SCAN": -0.678, "PBEsol": -0.749, "LDA": -0.733, "one-shot HSE06": -0.755, "methods_agree_on_the_sign": "yes"}, "change_from_the_undoped_film_in_the_top's_vacuum_over_the_bottom's_eV": {"r²SCAN+rVV10": 1.35, "r²SCAN": 1.35, "PBEsol": 1.3, "LDA": 1.31}, "the_film's_own_edges_eV": {"r²SCAN+rVV10": {"bottom": {"ionisation_energy": 6.77, "electron_affinity": 2.64}, "gap": 4.14}, "one-shot HSE06": {"bottom": {"ionisation_energy": 7.54, "electron_affinity": 2.19}, "gap": 5.35}}, "r²SCAN+rVV10_sites": [{"what": "Si", "depth_under_the_top_layer_A": -0.65, "coordination": 4.0, "bond_A": 1.635, "bader_charge_e": 3.22}]}, "in the middle": {"search": "PET-MAD relaxed 184 starts, of which 5 left the phase, and r²SCAN+rVV10 relaxed 3. Of PET-MAD's starts, 10 came from the forms that like dopants or hosts take. The others ended -0.45 (out of the phase) and +0.21 eV from this one.", "r²SCAN+rVV10_change_in_the_bonds_far_from_them_A": 0.09, "that_change_in_each_layer_from_the_top_A": [0.08, 0.13, 0.34, 0.25, 0.1, 0.09], "solution_energy_eV_per_Si": {"r²SCAN+rVV10": 1.292, "r²SCAN": 1.328, "PBEsol": 1.233, "LDA": 1.209, "one-shot HSE06": 1.469, "methods_agree_on_the_sign": "yes"}, "change_from_the_undoped_film_in_the_top's_vacuum_over_the_bottom's_eV": {"r²SCAN+rVV10": -1.11, "r²SCAN": -1.11, "PBEsol": -1.02, "LDA": -1.02}, "the_film's_own_edges_eV": {"r²SCAN+rVV10": {"top": {"ionisation_energy": 4.94, "electron_affinity": 1.76}, "bottom": {"ionisation_energy": 7.01, "electron_affinity": 3.83}, "gap": 3.18}, "one-shot HSE06": {"top": {"ionisation_energy": 5.7, "electron_affinity": 1.38}, "bottom": {"ionisation_energy": 7.77, "electron_affinity": 3.45}, "gap": 4.32}}, "r²SCAN+rVV10_sites": [{"what": "Si", "depth_under_the_top_layer_A": 4.88, "coordination": 4.0, "bond_A": 1.668, "bader_charge_e": 3.2}]}, "in the bottom layer": {"search": "PET-MAD relaxed 352 starts, of which 0 left the phase, and r²SCAN+rVV10 relaxed 3. Of PET-MAD's starts, 4 came from the forms that like dopants or hosts take. The others ended +0.00 and +0.00 eV from this one.", "r²SCAN+rVV10_change_in_the_bonds_far_from_them_A": 0.01, "that_change_in_each_layer_from_the_top_A": [0.0, 0.01, 0.01, 0.04, 0.11, 0.23], "solution_energy_eV_per_Si": {"r²SCAN+rVV10": 0.017, "r²SCAN": 0.184, "PBEsol": 0.012, "LDA": -0.138, "one-shot HSE06": 0.375, "methods_agree_on_the_sign": "no"}, "change_from_the_undoped_film_in_the_top's_vacuum_over_the_bottom's_eV": {"r²SCAN+rVV10": 0.15, "r²SCAN": 0.15, "PBEsol": 0.14, "LDA": 0.14}, "the_film's_own_edges_eV": {"r²SCAN+rVV10": {"top": {"ionisation_energy": 5.87, "electron_affinity": 1.68}, "bottom": {"ionisation_energy": 6.68, "electron_affinity": 2.49}, "gap": 4.19}, "one-shot HSE06": {"top": {"ionisation_energy": 6.66, "electron_affinity": 1.31}, "bottom": {"ionisation_energy": 7.47, "electron_affinity": 2.12}, "gap": 5.35}}, "r²SCAN+rVV10_sites": [{"what": "Si", "depth_under_the_top_layer_A": 11.98, "coordination": 4.6, "bond_A": 1.725, "bader_charge_e": 3.19}]}}, "r²SCAN+rVV10_structure_with_the_dopants_in_the_top_layer": {"cell_A": [[5.038, 0.0, 0.0], [-0.003, 10.498, 0.0], [0.0, 0.0, 30.5]], "fractional_positions": {"H": "0.5123 0.1476 0.7700; 0.5843 0.4494 0.7525; 0.6624 0.4628 0.2425; 0.2733 0.1864 0.2300", "O": "0.1759 0.3821 0.7503; 0.7041 0.5153 0.7430; 0.5184 0.1510 0.7386; 0.5769 0.8807 0.7373; 0.1263 0.6417 0.7327; 0.0785 0.9156 0.6797; 0.9372 0.1779 0.6772; 0.0459 0.4511 0.6757; 0.4549 0.1103 0.6581; 0.5018 0.3586 0.6568; 0.4528 0.6398 0.6555; 0.5689 0.8770 0.6529; 0.0598 0.3223 0.5948; 0.9164 0.0660 0.5938; 0.9185 0.5718 0.5938; 0.0610 0.8186 0.5937; 0.4461 0.1348 0.5753; 0.5288 0.3886 0.5752; 0.5186 0.8858 0.5716; 0.4382 0.6325 0.5716; 0.9038 0.1907 0.5126; 0.8978 0.6902 0.5117; 0.0586 0.4417 0.5114; 0.0544 0.9401 0.5100; 0.5239 0.3730 0.4922; 0.4382 0.1208 0.4919; 0.4414 0.6222 0.4896; 0.5253 0.8743 0.4894; 0.0624 0.3171 0.4324; 0.0752 0.8138 0.4300; 0.9032 0.0658 0.4294; 0.9009 0.5656 0.4289; 0.5186 0.3875 0.4097; 0.4354 0.1323 0.4093; 0.4397 0.6348 0.4058; 0.5342 0.8858 0.4052; 0.8722 0.2047 0.3542; 0.0646 0.9421 0.3515; 0.9057 0.6933 0.3499; 0.0538 0.4478 0.3497; 0.4094 0.1305 0.3279; 0.5097 0.3746 0.3274; 0.5256 0.8815 0.3198; 0.4452 0.6246 0.3188; 0.8469 0.0618 0.2839; 0.0344 0.3117 0.2720; 0.0991 0.8267 0.2676; 0.9072 0.5771 0.2644; 0.5101 0.4047 0.2440; 0.3972 0.1256 0.2422", "Si": "0.0100 0.4990 0.7272", "Zr": "0.3363 0.7742 0.7023; 0.2647 0.2671 0.6980; 0.7206 0.2391 0.6164; 0.7030 0.7351 0.6093; 0.2496 0.2716 0.5339; 0.2449 0.7709 0.5301; 0.7127 0.2352 0.4500; 0.7211 0.7389 0.4484; 0.2347 0.2708 0.3700; 0.2725 0.7741 0.3651; 0.7817 0.7408 0.2904; 0.6804 0.2388 0.2846", "Hf": "0.7244 0.0094 0.6957; 0.2639 0.4912 0.6186; 0.2555 0.9846 0.6153; 0.7131 0.5177 0.5322; 0.7155 0.0221 0.5322; 0.2452 0.4886 0.4507; 0.2512 0.9868 0.4488; 0.6958 0.5174 0.3674; 0.7111 0.0284 0.3647; 0.2104 0.0005 0.2882; 0.2130 0.4742 0.2870"}}, "notes_on_the_results": {"doubts": ["With the host's own atoms put back, the film with the dopants in the top layer relaxes in PET-MAD to 0.60 eV over the undoped film, so its values probably include a lasting rearrangement of the host or its protons.", "The film with the dopants in the middle is only metastable. Another, in which the bonds far from them change by 0.23 Å, lies 0.45 eV a cell lower in r²SCAN+rVV10. No barrier towards the lower film was calculated, so this one may only rest on a shoulder on the way there.", "The undoped film may have such a lower form too, whether or not its own record has found one, so this doesn't show that the dopants cause it."]}, "run_times": ["a crystal's r²SCAN+rVV10 relaxation in VASP, with steps from PET-MAD, 2 runs (12 atoms): 219 to 473 s each on 16 vCPUs (AMD EPYC).", "a search of the faces with the learned potential PET-MAD, 4 runs (36 to 78 atoms): 232 to 714 s each on 16 vCPUs (AMD EPYC).", "a film's r²SCAN+rVV10 relaxation in VASP, with steps from PET-MAD, 12 runs (78 atoms): 741 to 2,025 s each on 16 vCPUs (AMD EPYC, Intel Xeon).", "a search of the dopants' sites with the learned potential PET-MAD, 10 runs (78 atoms): 132 to 403 s each on 32 vCPUs (AMD EPYC, Intel Xeon).", "a search of the dopants' sites with the learned potential PET-MAD, 8 runs (78 atoms): 28 to 138 s each on 8 vCPUs (AMD EPYC, Intel Xeon).", "a film's single points in VASP, in r²SCAN+rVV10, r²SCAN, PBEsol and the LDA, with Bader's charges by critic2, 4 runs (78 atoms): 1,460 to 2,104 s each on 16 vCPUs (AMD EPYC, Intel Xeon).", "a film's r²SCAN+rVV10 single point in VASP, as a triplet, 4 runs (78 atoms): 3,575 to 4,139 s each on 16 vCPUs (AMD EPYC, Intel Xeon).", "a film's one-shot HSE06 single point in VASP, after one in r²SCAN+rVV10, 4 runs (78 atoms): 653 to 1,157 s each on 32 vCPUs (AMD EPYC, Intel Xeon).", "a crystal's single points in VASP, in r²SCAN+rVV10, r²SCAN, PBEsol and the LDA, with Bader's charges by critic2, 2 runs (12 to 24 atoms): 203 to 470 s each on 8 vCPUs (AMD EPYC).", "a crystal's one-shot HSE06 single point in VASP, after one in r²SCAN+rVV10 (24 atoms): 182 s on 16 vCPUs (AMD EPYC).", "a crystal's r²SCAN+rVV10 relaxation in VASP, with steps from PET-MAD (12 atoms): 447 s on 8 vCPUs (AMD EPYC).", "a crystal's one-shot HSE06 single point in VASP, after one in r²SCAN+rVV10, 2 runs (12 atoms): 104 to 135 s each on 8 vCPUs (AMD EPYC).", "a crystal's single points in VASP, in r²SCAN+rVV10, r²SCAN, PBEsol and the LDA, with Bader's charges by critic2 (12 atoms): 176 s on 16 vCPUs (AMD EPYC)."]}